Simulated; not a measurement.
{"material": "amorphous Sn₃₇Ga₃₅In₂₈ oxide", "nominal_atomic_percent": {"Ga": 13.04, "In": 10.43, "O": 62.76, "Sn": 13.78}, "how_its_cells_were_made": "The learned potential PET-MAD-S 1.6 cooled 6 melts of about 102 atoms (starting temperature 3400 to 4000 K) at 75 to 89 K/ps, with its pressure corrected to DFT's, to 45% of their starting temperature, and then to 300 K in a few ps. VASP, in r²SCAN+rVV10 without spin, then relaxed each glass's atoms and volume at 0 K. Springs kept the hot anions from pairing. So fast a quench leaves more disorder than a real glass has, and the composition may really crystallise or unmix.", "cell": "Number 4 of 6. One cell's values scatter about the glass's.", "atoms_in_the_cell": {"Ga": 13, "In": 11, "O": 64, "Sn": 14}, "structure": {"method": "A learned potential's quench, last relaxed in r²SCAN+rVV10 by our DFT code.", "cubic_cell_side_angstrom": 10.891, "positions_angstrom": {"Ga": [[1.22, 3.11, 3.32], [4.41, 4.17, 3.68], [9.73, 3.32, 5.76], [6.63, 9.85, 2.08], [4.42, 0.79, 1.06], [6.81, 0.59, 9.72], [6.6, 9.78, 5.01], [5.25, 7.53, 10.5], [9.25, 4.1, 2.83], [6.21, 4.81, 6.18], [8.28, 8.64, 10.51], [6.76, 2.59, 1.24], [2.07, 5.63, 1.59]], "In": [[2.17, 4.07, 6.45], [8.56, 6.62, 4.59], [3.07, 8.75, 2.08], [5.21, 7.31, 4.08], [6.31, 8.6, 7.82], [0.8, 10.38, 5.05], [0.33, 7.93, 10.48], [9.37, 9.42, 7.66], [9.84, 9.13, 2.62], [1.21, 6.79, 4.16], [0.49, 1.42, 8.03]], "O": [[2.12, 4.52, 0.13], [5.19, 8.88, 2.65], [4.08, 6.08, 10.56], [2.75, 3.61, 4.42], [3.69, 0.69, 10.3], [7.19, 10.84, 3.57], [7.19, 8.13, 4.26], [4.08, 8.83, 0.15], [2.92, 10.56, 5.15], [1.83, 8.36, 6.14], [9.46, 7.28, 0.44], [3.29, 0.04, 2.22], [9.21, 4.68, 4.68], [4.82, 2.55, 1.3], [6.88, 7.32, 0.32], [3.82, 5.05, 2.17], [8.46, 1.87, 5.45], [8.11, 7.84, 8.6], [10.13, 0.37, 2.01], [9.97, 7.53, 6.71], [3.15, 7.29, 3.64], [8.19, 1.18, 8.24], [10.69, 6.32, 8.95], [4.46, 3.65, 9.36], [8.25, 5.66, 2.57], [10.25, 7.49, 3.76], [7.32, 2.24, 10.4], [5.1, 2.51, 3.97], [6.86, 9.69, 9.69], [7.45, 6.16, 6.47], [5.56, 1.06, 8.36], [1.68, 1.33, 3.87], [5.53, 6.9, 8.71], [9.36, 4.16, 7.44], [1.14, 9.49, 3.05], [10.17, 2.43, 9.54], [0.5, 2.71, 6.35], [1.78, 8.22, 8.96], [10.85, 10.68, 6.96], [1.83, 2.52, 9.17], [9.86, 9.44, 9.7], [0.97, 4.97, 2.91], [6.76, 3.32, 7.16], [8.08, 5.05, 9.53], [10.32, 2.72, 3.69], [2.23, 5.46, 8.11], [7.49, 10.01, 6.67], [1.32, 2.34, 1.47], [2.51, 0.08, 8.03], [5.13, 8.59, 5.86], [1.45, 10.01, 0.28], [8.23, 9.4, 1.38], [4.44, 5.05, 6.67], [1.63, 7.34, 1.22], [4.34, 9.21, 8.36], [5.71, 5.29, 4.39], [8.0, 2.59, 2.56], [6.46, 4.45, 0.84], [0.98, 5.7, 5.87], [9.83, 4.22, 0.9], [3.41, 2.34, 6.69], [5.43, 0.41, 5.63], [9.7, 10.31, 4.45], [6.21, 0.42, 0.95]], "Sn": [[0.99, 6.99, 7.46], [4.13, 5.52, 8.56], [8.15, 5.72, 0.6], [3.43, 9.46, 6.66], [3.66, 1.49, 4.83], [8.94, 1.09, 3.58], [3.7, 1.82, 8.62], [8.34, 3.13, 8.88], [8.92, 6.13, 7.94], [4.46, 4.28, 0.42], [1.25, 0.37, 1.94], [2.86, 9.78, 9.72], [0.55, 3.35, 10.77], [6.88, 1.34, 6.7]]}}, "density": {"method": "The volume that VASP's r²SCAN+rVV10 gave after the learned potential's quench.", "known_error": "It was 4% from the measured density (root mean square) in 45 oxide glasses and dense films.", "g_per_cm3": 6.24}, "thermal_conductivity": {"method": "Calculated by the harmonic theory of Allen and Feldman, in r²SCAN+rVV10 without spin, by our plane-wave PAW DFT code. That relaxed the cell's atoms again at its volume, to 0.003 eV/Å, and found its force constants by perturbation theory, at 500 eV and Γ. They were interpolated to 4×4×4 wavevectors, with the long-ranged forces of the Born charges. A mode's diffusivity sums its couplings to the others by the heat flux, and we gave that sum's delta function a Gaussian's standard deviation of 1.1 meV, which is four spacings of the lower half of the modes. The modes have Bose–Einstein statistics, and the structure is frozen at every temperature. Anharmonicity, the long free paths of sound waves, any electrons' heat and a film's interfaces are left out.", "known_error": "It usually reads low, and it failed its check on films. For about 55 bulk oxide glasses at room temperature, it gave a median 0.8 of the measured value, and 0.65 to 1.1 for eight in ten. About a quarter of those were measured as diffusivities, which we multiplied by our own heat capacities. For 19 oxide and nitride films the median was 0.8 too, but that range was 0.5 to 1.6, and it predicted the changes between one laboratory's films no better than assuming none. In–Zn and In–Ga–Zn oxides read 0.45 to 0.75, and no oxide of Hf or Zr could be checked. Other temperatures are nearly unchecked, and the cold values can be much lower still, as Si₃N₄'s was at 100 K.", "at_300_k_w_per_m_k": 0.785, "along_x_y_and_z_at_300_k_w_per_m_k": [0.769, 0.809, 0.777], "by_temperature_w_per_m_k": {"100 K": 0.43, "150 K": 0.569, "200 K": 0.667, "250 K": 0.736, "300 K": 0.785, "400 K": 0.845, "500 K": 0.878, "600 K": 0.898}}, "dielectric_response": {"method": "Perturbation theory in r²SCAN+rVV10 by our DFT code, on a shifted 2×2×2 mesh, with the ions' part from the harmonic modes at Γ. One soft mode can dominate that part in a cell.", "known_error": "These weren't themselves checked against measurements. In 356 oxide cells both constants were a median 2% above those of a method in VASP, whose static constant erred by about 25% against measured oxides. That one was 1.6 to 1.8 times too high for five of nine films with much La or Zr, and only 0.4 to 0.6 of the four highest measured constants, those of Nb₂O₅, SrTa₂O₆, LaLuO₃ and a bismuth borate.", "electronic_dielectric_constant": 4.12, "static_dielectric_constant": 14.5, "mean_born_charges_e": {"Ga": 3.02, "In": 3.3, "O": -2.06, "Sn": 4.01}}, "run_times": ["r²SCAN+rVV10 relaxation, perturbation theory with a field and Allen–Feldman sums in our DFT code (102 atoms): 623 s on 16 vCPUs (AMD EPYC)."]}